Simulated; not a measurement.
{"formula": "CaBiCuSe3", "space_group": "P2_1/m", "property": "band gap", "method": {"name": "HSE06, without phonons or spin–orbit coupling, but for the values that name the coupling", "program": "dft", "known_error": "In our tests on 56 compounds of Tl, Pb or Bi, HSE06 without spin–orbit coupling missed the measured gap by 0.5 eV on average, and was usually too wide."}, "notes": ["The change that spin–orbit coupling makes to the gap is from HSE06 made self-consistent with it.", "The gap with the coupling is the one to compare with measurement.", "In our tests on 16 gaps under 4 eV, HSE06 with the coupling was 0.2 eV narrower than measured on average, and it can be 1 eV narrower in an ionic crystal.", "Coordinates of k are in the reciprocal axes of the conventional cell.", "The remaining notes are on the crystal's structure and ground state.", "The ground state's two gaps alone don't show whether spin–orbit coupling has inverted the bands."], "values": {"band_gap_eV": 1.7, "gap_type": "direct", "valence_top_at": "zone-boundary point k = (0.5, 0, −0.5)", "conduction_bottom_at": "zone-boundary point k = (0.5, 0, −0.5)", "least_direct_gap_eV": 1.7, "band_gap_with_spin_orbit_eV": 0.96, "gap_type_with_spin_orbit": "indirect, but nearly direct", "least_direct_gap_with_spin_orbit_eV": 0.97}, "structure": {"cell": {"a": 8.472, "b": 4.018, "c": 8.852, "beta": 101.45}, "sites": [["Ca", "2e", 0.1722, 0.25, 0.2413], ["Bi", "2e", 0.6664, 0.25, 0.1666], ["Cu", "2e", 0.0737, 0.25, 0.5738], ["Se", "2e", 0.0946, 0.25, 0.8675], ["Se", "2e", 0.585, 0.25, 0.8296], ["Se", "2e", 0.7773, 0.25, 0.4981]], "relaxed_in": "r²SCAN+rVV10", "starting_structure": "a calculated one from the Alexandria database"}, "ground_state": {"method": "r²SCAN+rVV10", "program": "dft", "energy_above_hull_meV_per_atom": 60, "band_gap_eV": 1.12, "band_gap_with_spin_orbit_eV": 0.43, "magnetic_order": "none"}, "notes_on_the_results": {"notes": ["The valence bands are as high at Γ, to within 0.01 eV.", "The conduction bands are as low at a point near k = (0.5, 0, −0.28), to within 0.01 eV."]}, "run_times": {"this_property": ["HSE06 single point with band energies, 3 runs (12 atoms): from 21 s (18 k-points, bands at 6 k-points) to 38 s (48 k-points, bands at 5 k-points) on 16 vCPUs (AMD EPYC), summing to 95 s.", "HSE06+SOC single point with band energies (12 atoms, 48 k-points, bands at 3 k-points): 2.4 min on 32 vCPUs (AMD EPYC).", "Together these used 1.7 vCPU-hours."]}}